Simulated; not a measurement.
{"formula": "Li4HgAs2", "space_group": "R-3m", "property": "relaxed structure and formation energy", "method": {"name": "r²SCAN", "program": "dft", "known_error": "On compounds other than oxides and halides in our tests, it missed measured formation enthalpies by 0.06 eV per atom and volumes by 1.6% on average. Its competing phases and elements may have used any of our builds. Put on one zero, their energies agreed within 0.13 meV per atom in nine of ten, but about one magnetic run in fifty ended in another state."}, "notes": ["A learned potential took the relaxation's first steps, and DFT finished it. No distortion of lower symmetry was looked for, except any that an order of spins or orbitals brings, so the crystal may be unstable against one.", "The values with spin–orbit coupling rest on a further run, with no atom moved. All the others leave it out.", "The hull is built from a list of measured and predicted phases of these elements, in the same method. Most of those were relaxed by a learned potential and then loosely by DFT, which in a few left the potential's cell as it was.", "A label such as Li1 counts that element's sites, in the structure's order.", "Our list of phases has no other structure of this formula, so none was compared.", "With spin–orbit coupling a gap in r²SCAN is usually too narrow, so it needn't be nearer the real one than the gap without."], "caution": "Some of these results are doubtful; see the notes after them.", "values": {"formation_energy_eV_per_atom": -0.634, "energy_above_hull_meV_per_atom": 1, "cohesive_energy_eV_per_atom": 2.42, "band_gap_eV": 0.77, "gap_is_direct": false, "least_direct_gap_eV": 1.37, "density_g_per_cm3": 4.3, "volume_Å3_per_atom": 20.85, "magnetic_order": "none", "formation_energy_with_spin_orbit_eV_per_atom": -0.643, "band_gap_with_spin_orbit_eV": 0.65, "least_direct_gap_with_spin_orbit_eV": 1.29, "dimensions_of_bonding": 3, "is_polar": false, "nearest_neighbours_Å": {"Hg–As": 2.49, "Li–As": 2.62}, "neighbours": {"Li1": "4 As (1 at 2.68 and 3 at 2.69 Å) [LiAs₄ tetrahedron, angles 105 to 114°]", "Li2": "3 As at 2.62 Å [LiAs₃, with angles of 118°]", "Hg": "2 As at 2.49 Å (180° apart)", "As": "1 Hg at 2.49 Å and 7 Li (3 at 2.62, 1 at 2.68 and 3 at 2.69 Å)"}, "shortest_distances_of_other_pairs_Å": {"Li–Li": 2.8, "Li–Hg": 3.35}, "lowest_mixture_of_other_formulas": [{"formula": "Li3As", "space_group": "P6_3/mmc", "share_of_atoms": 0.571, "formation_energy_eV_per_atom": -0.823, "structure_is_from": "the Materials Project"}, {"formula": "LiHgAs", "space_group": "F-43m", "share_of_atoms": 0.429, "formation_energy_eV_per_atom": -0.386, "structure_is_by_analogy": true}], "energy_above_that_mixture_meV_per_atom": 1}, "structure": {"cell": {"a": 4.492, "c": 25.048}, "sites": [["Li", "6c", 0, 0, 0.2062], ["Li", "6c", 0, 0, 0.4181], ["Hg", "3a", 0, 0, 0], ["As", "6c", 0, 0, 0.0993]], "relaxed_in": "r²SCAN", "before_relaxation": {"source": "a calculated one, made by putting other elements into a structure from the Materials Project or the Crystallography Open Database and relaxing it with the learned potential PET-OMat", "space_group": "R-3m", "cell": {"a": 4.511, "c": 25.28}, "sites": [["Li", "6c", 0, 0, 0.2067], ["Li", "6c", 0, 0, 0.4178], ["Hg", "3a", 0, 0, 0], ["As", "6c", 0, 0, 0.0999]]}}, "notes_on_the_results": {"notes": ["Through its 4 As, Li1 shares edges with 6 Li, and corners with 12 Li (Li–As–Li 98 to 173°). Through its 3 As, Li2 shares edges with 3 Li, and corners with 12 Li (Li–As–Li 98 to 173°). That count leaves out Hg.", "The formation energy is relative to bcc Li, solid Hg and black As (not its usual form).", "The relaxed crystal is itself among the listed phases, one built by analogy with a form of K₄HgAs₂.", "No moments survive from a start with parallel spins.", "The band gap is indirect, from the zone-boundary point k = (0, 0, 1.5) to a point near k = (0.47, 0, 0.89). The least direct gap lies at Γ. Here k is in the reciprocal axes of the conventional cell.", "Without spin–orbit coupling, a narrow gap in r²SCAN of a compound of Sb, Te, Hg or Tl can be too wide as well as too narrow."]}, "run_times": {"relaxation_and_ground_state": ["The learned potential PET-MAD, first guess at the structure, which DFT may not use (7 atoms): 14 s on 4 vCPUs (AMD EPYC).", "r²SCAN single point, 3 runs (7 atoms): from 5 s (64 k-points, spin-polarised) to 14 s (338 k-points) on 4 vCPUs, summing to 26 s.", "r²SCAN relaxation (7 atoms, 64 k-points, 6 steps): 5 s on 4 vCPUs (AMD EPYC).", "r²SCAN single point with band energies, 2 runs (7 atoms, 196 k-points): 9 s (bands at 17 k-points) and 10 s (bands at 99 k-points) on 4 vCPUs (Intel Xeon).", "r²SCAN+SOC single point with band energies (7 atoms, 100 k-points, bands at 9 k-points): 17 s on 4 vCPUs (Intel Xeon).", "r²SCAN+SOC single point with band energies (7 atoms, 100 k-points, with a search for the band edges over many further k-points): 11 s on 16 vCPUs (Intel Xeon).", "Together these used 8.3 vCPU-minutes."]}}